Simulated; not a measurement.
{"material": "amorphous SiO₂/largely crystalline HfO₂ with an oxide layer of 75% Ba and 25% Gd", "family": "dipole layers between amorphous silica and largely crystalline hafnia", "design": {"dopant": "Gd", "codopant": "Ba", "share": 75}, "added_cations_1e14_per_cm2": {"Ba": 5.44, "Gd": 1.81}, "method": "Learned potentials made this structure. NEP89 quenched the two films, and PET-MAD relaxed them, and then, with every mass set to 25 u, melted the middle of the stack at 5000 K, held it at 3200 K for 4.5 ps, cooled it to 1400 K in 9 ps and then to 100 K, and relaxed it. r²SCAN in VASP at 420 eV (PAW, Γ point, dipole correction) then relaxed it for up to 12 steps, towards 0.12 eV/Å. Atoms tagged 0 stayed where the potentials put them, and those tagged 2 moved as one body. A threshold shift is the vacuum step of a blank, which is the same stack with a layer of HfO₂, less this stack's. The learned potential is poor for open 4f shells, so it melted Y in place of Gd, and only the DFT relaxation tells the two apart. There Gd is trivalent, with its 4f electrons held in the core, so their levels are left out of the gap. Our DFT code has no PAW file of Eu, Gd or Yb with 4f in the core, so VASP calculated these cells. The undoped ones are our DFT code's.", "check_against_measurements": "This method missed its check: for six elements, differences between mean shifts were 0.32 V off, where 0.25 was allowed and predicting no change gives 0.44. That supports a large change's direction, and not its size. The other quantities are unchecked. No measured shift was compared for Ba. Measured with Gd alone, in other stacks: about −0.35 V from a cap of unknown dose, though +0.11 V without the gate's silicon overlayer (Caraveo-Frescas et al., Applied Physics Letters, 2012).", "limits": "There is no silicon channel, gate metal or fixed charge, and the layer was put at the interface by hand. The potentials have no explicit long-range electrostatics. PET-MAD's energies favour large dipoles more than r²SCAN's do, so it probably exaggerates differences between layers. The slab's free faces can set its gap. The melt's height is fixed by an assumed volume for each oxide, which the added thickness mostly repeats.", "note": "This is one small glass. Its step scatters from glass to glass by 0.6 to 1.2 V, depending on the layer, so only the mean of many is a prediction. A state's shares are of its weight inside VASP's PAW spheres, and another division would give other shares.", "zero_of_the_shifts": "The blank only adds HfO₂ to HfO₂, which should shift nothing, yet its vacuum step lies 0.26 ± 0.05 V from that of the stack with no layer, for an unknown cause. So the zero of these shifts is unsure by about that much, and those from the blank were mostly more negative than the measured ones.", "threshold_shift_of_all_cells_V": {"mean": -1.005, "standard_error": 0.079, "cells": 126, "mean_from_the_stack_with_no_layer": -0.74}, "r2SCAN": {"vacuum_step_hafnia_less_silica_eV": -0.371, "slab_gap_eV": 4.066, "highest_filled_state_shares": {"O": 0.87, "Si": 0.0, "Hf": 0.07, "Gd": 0.0, "Ba": 0.06}, "lowest_empty_state_shares": {"O": 0.37, "Si": 0.14, "Hf": 0.11, "Gd": 0.23, "Ba": 0.15}, "threshold_shift_V": -1.217, "largest_force_left_eV_per_angstrom": 0.431, "dopants": {"Ba": {"effective_coordination_number": 5.46, "oxygen_bond_angstrom": 2.695, "share_of_its_oxygens_on_Si": 0.33, "share_of_its_oxygens_on_Hf": 0.67}, "Gd": {"effective_coordination_number": 4.16, "oxygen_bond_angstrom": 2.207, "share_of_its_oxygens_on_Si": 0.67, "share_of_its_oxygens_on_Hf": 0.33}}, "Si_O_Si_bridges": 44, "oxygens_on_one_Si": 8, "O_O_bonds": 0}, "structure_from_the_learned_potentials": {"cell_angstrom": [10.5, 10.5, 30.0], "elements": "O Si O O Si O O O O O O O Si Si O O Si Si O O Si O O O O O O Si Si O Si Si O Si Si Si O Si O O O Si Si O O O O O Si Si O O Si Si O O O O O O Si O O O O Si O O O O Si O O O O Hf O O Hf O O O O O O O Hf O O O O O O Hf O O O O Hf O O O Hf Hf O O Hf Hf O O O O O O O O Hf O Hf O Hf Hf O Hf O Hf O Hf O Hf Hf O Hf O O Hf O Hf Hf O O Hf O Hf O O Gd Gd O Ba O O Ba O O Ba Ba O Ba Ba O", "tags": "11101010001001110000010010011111101100010101111100010010000101001011001012222211221111222121212211221211112221111112122212222121211121212221121111111111111111111", "positions_angstrom": [[3.468, 2.431, 9.985], [1.827, 8.598, 12.146], [10.439, 1.182, 10.499], [10.174, 3.996, 5.435], [7.532, 3.183, 13.176], [6.128, 1.006, 5.913], [5.86, 1.081, 10.571], [4.032, 7.667, 8.536], [0.287, 7.834, 7.751], [8.171, 8.088, 8.1], [4.885, 0.377, 12.949], [9.475, 1.37, 5.826], [5.433, 10.312, 6.807], [3.57, 3.998, 9.723], [9.748, 8.584, 10.096], [8.746, 10.304, 11.863], [9.619, 8.668, 8.5], [2.504, 10.096, 7.069], [2.319, 4.42, 5.813], [2.261, 8.677, 6.266], [0.765, 8.012, 6.206], [6.879, 7.071, 10.123], [1.303, 0.606, 6.696], [10.314, 9.224, 5.596], [8.325, 7.69, 12.225], [5.412, 8.695, 6.49], [7.575, 3.194, 5.737], [2.36, 5.85, 13.281], [5.296, 10.357, 11.484], [4.859, 4.731, 10.465], [6.794, 7.548, 11.643], [8.94, 1.243, 11.004], [10.284, 4.251, 10.087], [4.936, 7.294, 7.232], [5.17, 4.986, 12.038], [1.057, 4.269, 11.152], [6.409, 2.52, 8.039], [6.594, 1.3, 9.1], [6.242, 6.45, 7.679], [1.451, 2.883, 11.894], [8.523, 5.543, 8.659], [9.378, 8.83, 11.648], [10.264, 0.127, 6.48], [8.11, 1.28, 9.603], [2.299, 4.824, 10.287], [0.219, 8.426, 12.466], [6.244, 9.052, 11.808], [6.08, 3.776, 12.577], [9.132, 2.937, 6.143], [0.816, 5.0, 6.067], [6.099, 10.469, 8.29], [2.196, 8.097, 10.602], [6.217, 2.586, 6.414], [9.75, 4.507, 8.532], [2.148, 10.156, 12.375], [9.269, 3.171, 7.747], [0.504, 5.069, 7.665], [4.152, 6.164, 6.356], [0.719, 6.55, 5.503], [4.163, 9.67, 10.519], [3.755, 4.588, 6.586], [3.736, 5.025, 12.869], [2.544, 9.824, 8.661], [3.454, 4.271, 8.15], [2.544, 7.492, 13.123], [7.463, 6.754, 8.672], [8.297, 4.363, 13.93], [8.392, 2.43, 11.977], [3.888, 0.28, 6.666], [4.923, 3.544, 6.088], [3.303, 8.683, 9.573], [9.679, 10.195, 7.943], [1.525, 8.117, 20.018], [2.709, 2.445, 22.545], [10.484, 2.437, 22.74], [4.113, 7.686, 23.035], [2.742, 0.688, 24.496], [7.993, 0.689, 24.496], [7.594, 2.52, 20.369], [10.241, 8.456, 15.932], [10.477, 5.933, 22.744], [7.987, 4.188, 24.511], [1.13, 5.435, 19.297], [6.33, 9.931, 18.669], [1.019, 2.69, 19.125], [8.565, 5.663, 18.661], [9.36, 4.184, 23.036], [2.737, 4.185, 24.506], [0.303, 0.682, 24.555], [8.749, 9.047, 18.814], [2.701, 5.931, 22.548], [6.226, 2.424, 18.761], [7.951, 5.931, 22.55], [7.906, 6.159, 20.467], [7.96, 2.447, 22.55], [10.484, 9.432, 22.736], [7.264, 9.041, 15.835], [3.916, 7.713, 20.952], [1.451, 2.436, 24.128], [7.99, 7.684, 24.501], [3.682, 2.498, 18.737], [5.549, 7.691, 24.565], [8.915, 9.521, 16.859], [0.064, 1.783, 17.406], [8.982, 0.962, 16.414], [9.251, 7.751, 20.938], [4.113, 4.188, 23.035], [6.702, 2.439, 24.132], [5.23, 9.436, 22.743], [1.487, 0.318, 20.454], [6.558, 4.415, 20.408], [9.161, 4.229, 20.916], [9.225, 0.304, 20.851], [3.5, 4.151, 20.822], [4.994, 0.82, 16.292], [0.299, 7.685, 24.56], [5.01, 4.122, 19.132], [5.553, 0.688, 24.558], [9.365, 7.682, 23.032], [5.546, 4.188, 24.564], [10.459, 9.473, 19.952], [4.119, 0.689, 23.031], [2.738, 7.684, 24.503], [6.697, 5.937, 24.135], [5.234, 2.44, 22.742], [4.999, 0.81, 18.274], [5.227, 5.939, 22.749], [3.054, 9.461, 20.374], [2.708, 9.435, 22.547], [2.601, 6.176, 20.39], [10.025, 4.309, 19.035], [10.28, 3.842, 17.026], [1.45, 9.432, 24.128], [0.309, 10.321, 18.075], [7.96, 9.435, 22.548], [2.5, 2.198, 20.395], [0.296, 4.183, 24.562], [9.37, 0.684, 23.03], [6.7, 9.436, 24.13], [3.967, 0.767, 20.838], [6.697, 0.834, 20.839], [1.446, 5.932, 24.132], [1.576, 1.643, 16.112], [7.447, 9.564, 20.385], [8.902, 2.51, 18.854], [5.523, 4.768, 17.371], [1.975, 1.054, 10.6], [6.316, 0.167, 14.732], [3.826, 5.903, 18.891], [2.948, 2.114, 13.902], [1.97, 5.496, 14.78], [5.892, 6.427, 12.372], [7.549, 3.439, 16.545], [1.024, 5.429, 12.358], [7.077, 2.064, 14.259], [9.778, 6.343, 14.439], [2.013, 9.517, 16.35], [6.632, 7.629, 20.223], [5.705, 7.533, 17.839], [2.385, 4.412, 17.05], [3.6, 9.754, 18.452]]}, "structure_after_r2SCAN": {"cell_angstrom": [10.5, 10.5, 30.0], "elements": "O Si O O Si O O O O O O O Si Si O O Si Si O O Si O O O O O O Si Si O Si Si O Si Si Si O Si O O O Si Si O O O O O Si Si O O Si Si O O O O O O Si O O O O Si O O O O Si O O O O Hf O O Hf O O O O O O O Hf O O O O O O Hf O O O O Hf O O O Hf Hf O O Hf Hf O O O O O O O O Hf O Hf O Hf Hf O Hf O Hf O Hf O Hf Hf O Hf O O Hf O Hf Hf O O Hf O Hf O O Gd Gd O Ba O O Ba O O Ba Ba O Ba Ba O", "tags": "11101010001001110000010010011111101100010101111100010010000101001011001012222211221111222121212211221211112221111112122212222121211121212221121111111111111111111", "positions_angstrom": [[3.56, 2.548, 10.058], [1.859, 8.632, 12.113], [10.471, 1.228, 10.427], [10.174, 3.996, 5.435], [7.41, 3.152, 12.932], [6.128, 1.006, 5.913], [5.865, 1.093, 10.566], [4.032, 7.667, 8.536], [0.287, 7.834, 7.751], [8.171, 8.088, 8.1], [4.871, 0.263, 12.91], [9.475, 1.37, 5.826], [5.433, 10.312, 6.807], [3.578, 4.101, 9.729], [9.766, 8.574, 10.088], [8.812, 10.312, 11.823], [9.619, 8.668, 8.5], [2.504, 10.096, 7.069], [2.319, 4.42, 5.813], [2.261, 8.677, 6.266], [0.765, 8.012, 6.206], [6.901, 7.039, 10.132], [1.303, 0.606, 6.696], [10.314, 9.224, 5.596], [8.378, 7.673, 12.207], [5.412, 8.695, 6.49], [7.575, 3.194, 5.737], [2.365, 5.939, 13.235], [5.329, 10.331, 11.444], [4.807, 4.982, 10.379], [6.846, 7.558, 11.641], [8.968, 1.221, 10.919], [10.27, 4.268, 10.087], [4.936, 7.294, 7.232], [5.138, 5.096, 11.961], [1.053, 4.315, 11.137], [6.409, 2.52, 8.039], [6.594, 1.3, 9.1], [6.242, 6.45, 7.679], [1.466, 2.944, 11.884], [8.523, 5.543, 8.659], [9.421, 8.823, 11.647], [10.264, 0.127, 6.48], [8.123, 1.183, 9.53], [2.258, 4.875, 10.234], [0.269, 8.444, 12.449], [6.347, 9.081, 11.715], [6.008, 3.806, 12.311], [9.132, 2.937, 6.143], [0.816, 5.0, 6.067], [6.099, 10.469, 8.29], [2.194, 8.106, 10.579], [6.217, 2.586, 6.414], [9.75, 4.507, 8.532], [2.181, 10.184, 12.363], [9.269, 3.171, 7.747], [0.504, 5.069, 7.665], [4.152, 6.164, 6.356], [0.719, 6.55, 5.503], [4.213, 9.632, 10.482], [3.755, 4.588, 6.586], [3.725, 5.099, 12.821], [2.544, 9.824, 8.661], [3.454, 4.271, 8.15], [2.64, 7.572, 13.084], [7.463, 6.754, 8.672], [8.148, 4.313, 13.734], [8.363, 2.443, 11.797], [3.888, 0.28, 6.666], [4.923, 3.544, 6.088], [3.306, 8.683, 9.562], [9.679, 10.195, 7.943], [1.195, 7.886, 19.494], [2.36, 2.174, 21.994], [10.134, 2.166, 22.188], [3.764, 7.415, 22.484], [2.392, 0.417, 23.945], [7.643, 0.418, 23.945], [7.348, 2.216, 19.813], [10.209, 8.234, 15.598], [10.128, 5.662, 22.193], [7.638, 3.917, 23.959], [0.823, 5.19, 18.8], [6.209, 9.484, 18.002], [0.744, 2.445, 18.582], [8.274, 5.372, 18.116], [9.01, 3.913, 22.484], [2.388, 3.914, 23.954], [-0.047, 0.411, 24.003], [8.576, 8.723, 18.361], [2.351, 5.66, 21.996], [6.008, 2.289, 18.26], [7.601, 5.66, 21.998], [7.584, 5.844, 19.923], [7.61, 2.176, 21.998], [10.134, 9.161, 22.185], [7.208, 8.583, 15.407], [3.589, 7.454, 20.427], [1.101, 2.165, 23.576], [7.64, 7.413, 23.949], [3.462, 2.216, 18.306], [5.199, 7.42, 24.014], [8.785, 9.193, 16.446], [-0.26, 1.539, 16.854], [8.627, 0.621, 15.866], [8.865, 7.498, 20.43], [3.764, 3.917, 22.483], [6.352, 2.168, 23.581], [4.88, 9.165, 22.192], [1.199, 0.092, 19.946], [6.283, 4.162, 19.906], [8.863, 3.949, 20.37], [8.841, 0.102, 20.328], [3.196, 3.9, 20.31], [4.946, 0.663, 16.113], [-0.051, 7.414, 24.008], [4.7, 3.876, 18.662], [5.204, 0.417, 24.006], [9.016, 7.411, 22.481], [5.196, 3.917, 24.012], [10.186, 9.283, 19.506], [3.769, 0.418, 22.48], [2.388, 7.413, 23.951], [6.348, 5.666, 23.584], [4.885, 2.169, 22.191], [4.955, 0.504, 18.159], [4.877, 5.668, 22.197], [2.735, 9.184, 19.866], [2.358, 9.164, 21.995], [2.284, 5.933, 19.881], [9.757, 4.045, 18.516], [9.998, 3.609, 16.521], [1.1, 9.161, 23.576], [-0.002, 10.156, 17.628], [7.61, 9.164, 21.996], [2.205, 1.942, 19.857], [-0.054, 3.912, 24.01], [9.02, 0.413, 22.478], [6.35, 9.165, 23.578], [3.669, 0.486, 20.311], [6.273, 0.496, 19.944], [1.096, 5.661, 23.58], [1.341, 1.43, 15.707], [7.18, 9.159, 19.786], [8.646, 2.236, 18.322], [5.137, 4.514, 16.868], [2.033, 1.128, 10.638], [6.414, 0.032, 14.671], [3.523, 5.644, 18.422], [3.275, 1.977, 13.917], [1.941, 5.666, 14.734], [5.892, 6.491, 12.39], [7.25, 3.356, 16.164], [1.036, 5.511, 12.309], [6.849, 2.023, 13.937], [9.709, 6.124, 14.324], [1.912, 9.367, 15.922], [6.318, 7.299, 19.61], [5.349, 7.233, 17.182], [2.122, 4.106, 16.662], [3.464, 9.471, 18.032]]}, "run_times": ["melt and quench of 2 cells with the learned potential PET-MAD, 64 runs (161 atoms): 1,948 to 7,378 s each on 4 vCPUs (AMD EPYC, Intel Xeon).", "r²SCAN relaxation in VASP, 126 runs (161 atoms): 1,208 to 7,001 s each on 16 vCPUs (AMD EPYC, Intel Xeon).", "HSE06 single point in VASP, 4 runs (161 atoms): 1,937 to 2,268 s each on 16 vCPUs (AMD EPYC)."]}